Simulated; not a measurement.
{"formula": "MgAl2O4", "space_group": "R3m", "property": "electric field gradients and quadrupole couplings", "method": {"name": "r²SCAN", "program": "dft", "known_error": "In our tests on 74 crystals, 83 quadrupole couplings of various elements lay typically 10% from the measured ones, and within 25% four times in five, though small ones can be far off."}, "notes": ["The gradients are for atoms at rest. Vzz is the tensor's principal value of largest size. A coupling is the size of eQVzz/h, for the isotope's tabulated quadrupole moment Q (Stone, IAEA, INDC(NDS)-0833, 2021). A site's number counts its element's sites in the structure's order.", "The remaining notes are on the crystal's structure and ground state.", "The gap in r²SCAN is typically 20 to 30% too narrow, by our tests."], "caution": "Some of these results are doubtful; see the notes after them.", "structure": {"cell": {"a": 5.71, "c": 70.061}, "sites": [["Mg", "3a", 0, 0, 0], ["Mg", "3a", 0, 0, 0.0481], ["Mg", "3a", 0, 0, 0.1238], ["Mg", "3a", 0, 0, 0.1991], ["Mg", "3a", 0, 0, 0.2494], ["Mg", "3a", 0, 0, 0.4484], ["Mg", "3a", 0, 0, 0.5994], ["Mg", "3a", 0, 0, 0.6489], ["Mg", "3a", 0, 0, 0.7234], ["Mg", "3a", 0, 0, 0.8493], ["Al", "3a", 0, 0, 0.3243], ["Al", "3a", 0, 0, 0.4001], ["Al", "3a", 0, 0, 0.5247], ["Al", "3a", 0, 0, 0.7995], ["Al", "3a", 0, 0, 0.9245], ["Al", "9b", 0.167, 0.833, 0.5577], ["Al", "9b", 0.1667, 0.8333, 0.9577], ["Al", "9b", 0.1691, 0.8309, 0.1577], ["Al", "9b", 0.1694, 0.8306, 0.3573], ["Al", "9b", 0.1712, 0.8288, 0.7575], ["O", "3a", 0, 0, 0.0762], ["O", "3a", 0, 0, 0.1707], ["O", "3a", 0, 0, 0.2769], ["O", "3a", 0, 0, 0.3741], ["O", "3a", 0, 0, 0.4768], ["O", "3a", 0, 0, 0.5715], ["O", "3a", 0, 0, 0.6761], ["O", "3a", 0, 0, 0.7732], ["O", "3a", 0, 0, 0.8769], ["O", "3a", 0, 0, 0.9717], ["O", "9b", 0.1485, 0.8515, 0.3065], ["O", "9b", 0.1477, 0.8523, 0.5069], ["O", "9b", 0.1487, 0.8513, 0.9066], ["O", "9b", 0.1528, 0.8472, 0.1055], ["O", "9b", 0.1539, 0.8461, 0.7049], ["O", "9b", 0.1698, 0.8302, 0.8091], ["O", "9b", 0.1734, 0.8266, 0.4092], ["O", "9b", 0.1844, 0.8156, 0.2085], ["O", "9b", 0.1849, 0.8151, 0.6084], ["O", "9b", 0.1874, 0.8126, 0.0085]], "relaxed_in": "r²SCAN", "starting_structure": "a calculated one from the Materials Project"}, "values": {"sites": {"Mg1": {"Vzz_1e21_V_per_m2": 0.55, "asymmetry": 0.0, "isotope": "25Mg", "quadrupole_coupling_size_MHz": 2.63, "highest_NQR_line_MHz": 0.79}, "Mg2": {"Vzz_1e21_V_per_m2": 0.36, "asymmetry": 0.0, "isotope": "25Mg", "quadrupole_coupling_size_MHz": 1.74, "highest_NQR_line_MHz": 0.523}, "Mg3": {"Vzz_1e21_V_per_m2": -0.51, "asymmetry": 0.0, "isotope": "25Mg", "quadrupole_coupling_size_MHz": 2.43, "highest_NQR_line_MHz": 0.73}, "Mg4": {"Vzz_1e21_V_per_m2": 0.57, "asymmetry": 0.0, "isotope": "25Mg", "quadrupole_coupling_size_MHz": 2.76, "highest_NQR_line_MHz": 0.827}, "Mg5": {"Vzz_1e21_V_per_m2": -0.34, "asymmetry": 0.0, "isotope": "25Mg", "quadrupole_coupling_size_MHz": 1.64, "highest_NQR_line_MHz": 0.493}, "Mg6": {"Vzz_1e21_V_per_m2": 0.67, "asymmetry": 0.0, "isotope": "25Mg", "quadrupole_coupling_size_MHz": 3.21, "highest_NQR_line_MHz": 0.962}, "Mg7": {"Vzz_1e21_V_per_m2": 0.31, "asymmetry": 0.0, "isotope": "25Mg", "quadrupole_coupling_size_MHz": 1.49, "highest_NQR_line_MHz": 0.448}, "Mg8": {"Vzz_1e21_V_per_m2": -0.31, "asymmetry": 0.0, "isotope": "25Mg", "quadrupole_coupling_size_MHz": 1.48, "highest_NQR_line_MHz": 0.443}, "Mg9": {"Vzz_1e21_V_per_m2": -0.66, "asymmetry": 0.0, "isotope": "25Mg", "quadrupole_coupling_size_MHz": 3.15, "highest_NQR_line_MHz": 0.946}, "Mg10": {"Vzz_1e21_V_per_m2": -0.129, "asymmetry": 0.0, "isotope": "25Mg", "quadrupole_coupling_size_MHz": 0.621, "highest_NQR_line_MHz": 0.186}, "Al1": {"Vzz_1e21_V_per_m2": -0.98, "asymmetry": 0.0, "Vzz_axis": "along c", "isotope": "27Al", "quadrupole_coupling_size_MHz": 3.47, "highest_NQR_line_MHz": 1.04}, "Al2": {"Vzz_1e21_V_per_m2": -0.67, "asymmetry": 0.0, "Vzz_axis": "along c (towards a neighbouring O)", "isotope": "27Al", "quadrupole_coupling_size_MHz": 2.39, "highest_NQR_line_MHz": 0.718}, "Al3": {"Vzz_1e21_V_per_m2": -0.86, "asymmetry": 0.0, "Vzz_axis": "along c", "isotope": "27Al", "quadrupole_coupling_size_MHz": 3.04, "highest_NQR_line_MHz": 0.912}, "Al4": {"Vzz_1e21_V_per_m2": -0.3, "asymmetry": 0.0, "Vzz_axis": "along c (towards a neighbouring O)", "isotope": "27Al", "quadrupole_coupling_size_MHz": 1.07, "highest_NQR_line_MHz": 0.32}, "Al5": {"Vzz_1e21_V_per_m2": -0.9, "asymmetry": 0.0, "Vzz_axis": "along c", "isotope": "27Al", "quadrupole_coupling_size_MHz": 3.19, "highest_NQR_line_MHz": 0.957}, "Al6": {"Vzz_1e21_V_per_m2": -0.88, "asymmetry": 0.01, "Vzz_axis": "at 50° to its shortest bond (to O)", "isotope": "27Al", "quadrupole_coupling_size_MHz": 3.12, "highest_NQR_line_MHz": 0.936}, "Al7": {"Vzz_1e21_V_per_m2": -0.89, "asymmetry": 0.1, "Vzz_axis": "at 49° to its shortest bond (to O)", "isotope": "27Al", "quadrupole_coupling_size_MHz": 3.14, "highest_NQR_line_MHz": 0.94}, "Al8": {"Vzz_1e21_V_per_m2": -0.87, "asymmetry": 0.15, "Vzz_axis": "at 22° to its shortest bond (to O)", "isotope": "27Al", "quadrupole_coupling_size_MHz": 3.1, "highest_NQR_line_MHz": 0.926}, "Al9": {"Vzz_1e21_V_per_m2": 2.04, "asymmetry": 0.21, "Vzz_axis": "towards a neighbouring O", "isotope": "27Al", "quadrupole_coupling_size_MHz": 7.22, "highest_NQR_line_MHz": 2.15}, "Al10": {"Vzz_1e21_V_per_m2": 1.32, "asymmetry": 0.19, "Vzz_axis": "towards a neighbouring O", "isotope": "27Al", "quadrupole_coupling_size_MHz": 4.69, "highest_NQR_line_MHz": 1.4}, "O1": {"Vzz_1e21_V_per_m2": -1.2, "asymmetry": 0.0, "isotope": "17O", "quadrupole_coupling_size_MHz": 0.742, "highest_NQR_line_MHz": 0.223}, "O2": {"Vzz_1e21_V_per_m2": -1.1, "asymmetry": 0.0, "isotope": "17O", "quadrupole_coupling_size_MHz": 0.683, "highest_NQR_line_MHz": 0.205}, "O3": {"Vzz_1e21_V_per_m2": -1.6, "asymmetry": 0.0, "isotope": "17O", "quadrupole_coupling_size_MHz": 0.989, "highest_NQR_line_MHz": 0.297}, "O4": {"Vzz_1e21_V_per_m2": 3.85, "asymmetry": 0.0, "isotope": "17O", "quadrupole_coupling_size_MHz": 2.38, "highest_NQR_line_MHz": 0.715}, "O5": {"Vzz_1e21_V_per_m2": -1.35, "asymmetry": 0.0, "isotope": "17O", "quadrupole_coupling_size_MHz": 0.837, "highest_NQR_line_MHz": 0.251}, "O6": {"Vzz_1e21_V_per_m2": -1.61, "asymmetry": 0.0, "isotope": "17O", "quadrupole_coupling_size_MHz": 0.994, "highest_NQR_line_MHz": 0.298}, "O7": {"Vzz_1e21_V_per_m2": -1.47, "asymmetry": 0.0, "isotope": "17O", "quadrupole_coupling_size_MHz": 0.913, "highest_NQR_line_MHz": 0.274}, "O8": {"Vzz_1e21_V_per_m2": 3.92, "asymmetry": 0.0, "isotope": "17O", "quadrupole_coupling_size_MHz": 2.43, "highest_NQR_line_MHz": 0.728}, "O9": {"Vzz_1e21_V_per_m2": -1.5, "asymmetry": 0.0, "isotope": "17O", "quadrupole_coupling_size_MHz": 0.928, "highest_NQR_line_MHz": 0.278}, "O10": {"Vzz_1e21_V_per_m2": -1.31, "asymmetry": 0.0, "isotope": "17O", "quadrupole_coupling_size_MHz": 0.813, "highest_NQR_line_MHz": 0.244}, "O11": {"Vzz_1e21_V_per_m2": -1.77, "asymmetry": 0.06, "isotope": "17O", "quadrupole_coupling_size_MHz": 1.1, "highest_NQR_line_MHz": 0.329}, "O12": {"Vzz_1e21_V_per_m2": -1.53, "asymmetry": 0.27, "isotope": "17O", "quadrupole_coupling_size_MHz": 0.944, "highest_NQR_line_MHz": 0.279}, "O13": {"Vzz_1e21_V_per_m2": -1.66, "asymmetry": 0.05, "isotope": "17O", "quadrupole_coupling_size_MHz": 1.03, "highest_NQR_line_MHz": 0.308}, "O14": {"Vzz_1e21_V_per_m2": -3.39, "asymmetry": 0.4, "isotope": "17O", "quadrupole_coupling_size_MHz": 2.1, "highest_NQR_line_MHz": 0.612}, "O15": {"Vzz_1e21_V_per_m2": -2.77, "asymmetry": 0.69, "isotope": "17O", "quadrupole_coupling_size_MHz": 1.71, "highest_NQR_line_MHz": 0.478}, "O16": {"Vzz_1e21_V_per_m2": -3.95, "asymmetry": 0.78, "isotope": "17O", "quadrupole_coupling_size_MHz": 2.44, "highest_NQR_line_MHz": 0.67}, "O17": {"Vzz_1e21_V_per_m2": -4.57, "asymmetry": 0.93, "isotope": "17O", "quadrupole_coupling_size_MHz": 2.83, "highest_NQR_line_MHz": 0.757}, "O18": {"Vzz_1e21_V_per_m2": -1.39, "asymmetry": 0.0, "isotope": "17O", "quadrupole_coupling_size_MHz": 0.861, "highest_NQR_line_MHz": 0.258}, "O19": {"Vzz_1e21_V_per_m2": -1.58, "asymmetry": 0.18, "isotope": "17O", "quadrupole_coupling_size_MHz": 0.977, "highest_NQR_line_MHz": 0.291}, "O20": {"Vzz_1e21_V_per_m2": -1.64, "asymmetry": 0.45, "isotope": "17O", "quadrupole_coupling_size_MHz": 1.02, "highest_NQR_line_MHz": 0.294}}}, "ground_state": {"method": "r²SCAN", "program": "dft", "energy_above_hull_meV_per_atom": 16, "magnetic_order": "none"}, "notes_on_the_results": {"notes": ["By Löwdin's projections, Al1's p orbital along the axis of Vzz holds 0.42 electrons, and the two across it 0.44 each on average; Al10's p orbital along the axis of Vzz holds 0.42 electrons, and the two across it 0.44 each on average; Al9's p orbital along the axis of Vzz holds 0.42 electrons, and the two across it 0.44 each on average. These counts move charge from anions to cations, so they compare only between sites with like neighbours, and to about 0.03 electron. In our tests an imbalance of under 0.2 electron followed the gradient poorly.", "Where the asymmetry is near 1, Vzz's sign and axis say little.", "The remaining notes are on the crystal's structure and ground state.", "The crystal lies 16 meV per atom above another structure of this formula, a measured one (COD 9005807) in space group Fd-3m."]}, "run_times": {"this_property": ["r²SCAN single point with electric field gradients (70 atoms, 100 k-points): 21 s on 16 vCPUs (AMD EPYC).", "r²SCAN single point (70 atoms, 100 k-points): 89 s on 16 vCPUs (Intel Xeon).", "Together these used 29 vCPU-minutes."]}}